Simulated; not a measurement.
{"formula": "SrZnAl", "space_group": "C2/m", "property": "electric field gradients and quadrupole couplings", "method": {"name": "r²SCAN", "program": "dft", "known_error": "In our tests on 74 crystals, 83 quadrupole couplings of various elements lay typically 10% from the measured ones, and within 25% four times in five, though small ones can be far off."}, "notes": ["The gradients are for atoms at rest. Vzz is the tensor's principal value of largest size. A coupling is the size of eQVzz/h, for the isotope's tabulated quadrupole moment Q (Stone, IAEA, INDC(NDS)-0833, 2021)."], "caution": "Some of these results are doubtful; see the notes after them.", "values": {"sites": {"Sr": {"Vzz_1e21_V_per_m2": 3.16, "asymmetry": 0.04, "isotope": "87Sr", "quadrupole_coupling_size_MHz": 23.3, "highest_NQR_line_MHz": 3.88}, "Zn": {"Vzz_1e21_V_per_m2": -2.62, "asymmetry": 0.77, "isotope": "67Zn", "quadrupole_coupling_size_MHz": 7.73, "highest_NQR_line_MHz": 2.12}, "Al": {"Vzz_1e21_V_per_m2": 1.38, "asymmetry": 0.31, "Vzz_axis": "at 81° to its shortest bond (to Zn)", "isotope": "27Al", "quadrupole_coupling_size_MHz": 4.89, "highest_NQR_line_MHz": 1.44}}}, "structure": {"cell": {"a": 10.968, "b": 4.654, "c": 7.791, "beta": 132.57}, "sites": [["Sr", "4i", 0.0512, 0, 0.31], ["Zn", "4i", 0.3266, 0, 0.259], ["Al", "4i", 0.339, 0, 0.9053]], "relaxed_in": "r²SCAN", "starting_structure": "a calculated one, made by putting other elements into a structure from the Materials Project or the Crystallography Open Database and relaxing it with the learned potential PET-OMat"}, "ground_state": {"method": "r²SCAN", "program": "dft", "energy_above_hull_meV_per_atom": 15, "magnetic_order": "none"}, "notes_on_the_results": {"notes": ["By Löwdin's projections, Al's p orbital along the axis of Vzz holds 0.82 electrons, and the two across it 0.93 each on average. These counts move charge from anions to cations, so they compare only between sites with like neighbours, and to about 0.03 electron. In our tests an imbalance of under 0.2 electron followed the gradient poorly.", "At Sr and Zn, a coarser mesh of k-points may change the gradient by up to a quarter, or by 0.04 × 10²¹ V/m² where it is small."]}, "run_times": {"this_property": ["r²SCAN single point with electric field gradients, 2 runs (6 atoms): 10 s (1,296 k-points) and 20 s (2,808 k-points) on 16 vCPUs (AMD EPYC).", "r²SCAN single point (6 atoms, 648 k-points): 21 s on 4 vCPUs (AMD EPYC).", "Together these used 9.4 vCPU-minutes."]}}